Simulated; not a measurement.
{"formula": "C18H12CrF6", "space_group": "P-1", "property": "Bader charges", "method": {"name": "r²SCAN+rVV10, with Bader's analysis of the density", "program": "our DFT code", "known_error": "In our tests on over 100 crystals, our DFT code's and VASP's mean charges of an element differed by 0.01 e in the median, and by about 0.3 e at most, in perchlorates, where our DFT code's match a calculation with all the electrons."}, "notes": ["Sites are numbered by element in the order of the structure's list, and are given only where an element's atoms differ by 0.05 e or more.", "A Bader charge is not an oxidation state: in a salt it's usually smaller, and in an alloy it also counts how the atoms share the space.", "Our own script averages the atoms' charges, and gives any maximum of the density on a bond between two like atoms of a non-metal or metalloid to those atoms."], "caution": "The crystal's structure or ground state is in some doubt; see the notes after the results.", "values": {"mean_charges_e": {"Cr": 1.07, "C": 0.12, "H": 0.06, "F": -0.67}, "charges_of_unlike_sites_e": {"C1": -0.14, "C2": -0.14, "C3": -0.14, "C4": -0.14, "C5": -0.15, "C6": -0.15, "C7": 0.66, "C8": 0.66, "C9": 0.65}, "mean_basin_volumes_Å3": {"Cr": 9.3, "C": 9.5, "H": 6.5, "F": 15.4}}, "structure": {"cell": {"a": 6.278, "b": 7.287, "c": 8.809, "alpha": 96.24, "beta": 100.36, "gamma": 112.86}, "sites": [["Cr", "1a", 0, 0, 0], ["C", "2i", 0.0206, 0.1071, 0.2402], ["C", "2i", 0.0126, 0.2559, 0.1515], ["C", "2i", 0.1908, 0.0261, 0.2333], ["C", "2i", 0.1743, 0.3232, 0.0552], ["C", "2i", 0.3539, 0.0941, 0.138], ["C", "2i", 0.3451, 0.2422, 0.0483], ["C", "2i", 0.3536, 0.4506, 0.6035], ["C", "2i", 0.353, 0.5982, 0.5169], ["C", "2i", 0.5007, 0.3531, 0.5865], ["H", "2i", 0.1237, 0.6878, 0.8473], ["H", "2i", 0.1101, 0.9511, 0.6918], ["H", "2i", 0.1899, 0.9063, 0.2963], ["H", "2i", 0.16, 0.4292, -0.019], ["H", "2i", 0.479, 0.0268, 0.1288], ["H", "2i", 0.4615, 0.2874, 0.969], ["F", "2i", 0.2152, 0.4033, 0.7043], ["F", "2i", 0.2159, 0.6958, 0.5351], ["F", "2i", 0.5001, 0.2107, 0.6697]], "relaxed_in": "r²SCAN+rVV10", "starting_structure": "a measured one from the Crystallography Open Database"}, "ground_state": {"method": "r²SCAN+rVV10", "program": "our DFT code", "energy_above_hull_meV_per_atom": 395, "magnetic_order": "none"}, "notes_on_the_results": {"notes": ["The basins leave out 2% of the cell, where the density is under 0.001 electrons per bohr³.", "The remaining notes are on the crystal's structure and ground state.", "Its volume ends 10% smaller than in the measured structure from which it began. The calculation leaves out thermal and zero-point expansion.", "In our tests on crystals of molecules, so narrow a gap in r²SCAN+rVV10 was typically 25 to 40% narrower than HSE06's."]}, "run_times": {"this_property": ["Our DFT code, r²SCAN+rVV10 single point with Bader charges (37 atoms, 120 k-points): 26 s on 16 vCPUs (AMD EPYC)."]}}